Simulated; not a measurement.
{"formula": "ZrCuGeAs", "space_group": "P4/nmm", "property": "relaxed structure and formation energy", "method": {"name": "r²SCAN", "program": "dft", "known_error": "On compounds other than oxides and halides in our tests, it missed measured formation enthalpies by 0.06 eV per atom and volumes by 1.6% on average. Its competing phases and elements may have used any of our builds. Put on one zero, their energies agreed within 0.13 meV per atom in nine of ten, but about one magnetic run in fifty ended in another state."}, "notes": ["A learned potential took the relaxation's first steps, and DFT finished it. No distortion of lower symmetry was looked for, except any that an order of spins or orbitals brings, so the crystal may be unstable against one.", "The hull is built from a list of measured and predicted phases of these elements, in the same method. Most of those were relaxed by a learned potential and then loosely by DFT, which in a few left the potential's cell as it was.", "In our tests the cohesive energies of 22 transition metals missed by 0.4 eV per atom on average, and a compound carries its elements' errors in proportion.", "The states at the Fermi level are averaged over about 0.1 eV.", "Our list of phases has no other structure of this formula, so none was compared."], "values": {"formation_energy_eV_per_atom": -0.663, "energy_above_hull_meV_per_atom": 2, "cohesive_energy_eV_per_atom": 4.75, "band_gap_eV": 0.0, "states_at_fermi_level_per_eV_per_atom": 0.14, "unenhanced_sommerfeld_coefficient_mJ_per_K2_per_mol_of_atoms": 0.32, "density_g_per_cm3": 7.54, "volume_Å3_per_atom": 16.65, "magnetic_order": "none", "dimensions_of_bonding": 3, "is_polar": false, "nearest_neighbours_Å": {"Cu–As": 2.5, "Ge–Ge": 2.62, "Zr–As": 2.8}, "neighbours": {"Zr": "4 As at 2.80 Å, 4 Ge at 2.87 Å, 4 Cu at 3.23 Å and 4 Zr at 3.71 Å", "Cu": "4 As at 2.50 Å, 4 Cu at 2.62 Å and 4 Zr at 3.23 Å [CuAs₄ tetrahedron, angles 96 to 117°]", "Ge": "4 Ge at 2.62 Å and 4 Zr at 2.87 Å", "As": "4 Cu at 2.50 Å and 4 Zr at 2.80 Å"}, "lowest_mixture_of_other_formulas": [{"formula": "ZrAs", "space_group": "P6_3/mmc", "share_of_atoms": 0.5, "formation_energy_eV_per_atom": -1.332, "structure_is_from": "the Materials Project"}, {"formula": "Cu", "share_of_atoms": 0.25}, {"formula": "Ge", "share_of_atoms": 0.25}], "energy_above_that_mixture_meV_per_atom": 2}, "structure": {"origin_choice": 2, "cell": {"a": 3.711, "c": 9.67}, "sites": [["Zr", "2c", 0.25, 0.25, 0.2733], ["Cu", "2a", 0.75, 0.25, 0], ["Ge", "2b", 0.75, 0.25, 0.5], ["As", "2c", 0.25, 0.25, 0.8263]], "relaxed_in": "r²SCAN", "before_relaxation": {"source": "a calculated one from the Materials Project", "space_group": "P4/nmm", "origin_choice": 2, "cell": {"a": 3.718, "c": 9.636}, "sites": [["Zr", "2c", 0.25, 0.25, 0.2734], ["Cu", "2a", 0.75, 0.25, 0], ["Ge", "2b", 0.75, 0.25, 0.5], ["As", "2c", 0.25, 0.25, 0.826]]}}, "notes_on_the_results": {"notes": ["Through its 4 As, Zr shares edges with 4 Zr and 4 Cu, and corners with 4 Zr (Zr–As–Zr 140°) and 8 Cu. Through its 4 As, Cu shares edges with 4 Zr and 4 Cu, and corners with 8 Zr and 4 Cu (Cu–As–Cu 96°). That count leaves out Ge.", "The formation energy is relative to ω-Zr (lower in r²SCAN than its usual form), fcc Cu, diamond Ge and black As (not its usual form).", "The relaxed crystal is itself among the listed phases, one from the Materials Project, and the Materials Project or the COD lists a sample in its space group.", "No lower state came from starting with parallel spins.", "It has no gap, as the valence and conduction bands overlap, by at least 0.50 eV."]}, "run_times": {"relaxation_and_ground_state": ["r²SCAN single point, 5 runs (8 atoms): from 7 s (256 k-points, spin-polarised, light settings) to 19 s (845 k-points) on 4 vCPUs (AMD EPYC), summing to 61 s.", "r²SCAN relaxation (8 atoms, 294 k-points, 5 steps): 16 s on 4 vCPUs (AMD EPYC).", "r²SCAN single point with band energies, 3 runs (8 atoms, 324 k-points): from 7 s (bands at 48 k-points) to 16 s (bands at 164 k-points) on 4 vCPUs (AMD EPYC), summing to 36 s.", "r²SCAN single point with band energies (8 atoms, 324 k-points, bands at 500 k-points): 10 s on 16 vCPUs (AMD EPYC).", "Together these used 10 vCPU-minutes."]}}